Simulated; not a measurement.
{"what": "The passage of one V atom through graphene with a four-atom hole (one C and its three neighbours).", "series": ["Metals through graphene with a four-atom hole (one C and its three neighbours) (the metal changes)", "V through openings in graphene (the opening changes)"], "method": "Plane-wave PAW DFT in our DFT code, with a smooth cutoff about 390 eV, Gaussian smearing of 0.05 eV, a dipole correction and a search for lower electronic states at each minimum and top. Structures, and every value that names no other method, are from r²SCAN+rVV10 on a shifted 2×2 k-mesh, at its own lattice constant. The values of HSE06+rVV10, rev-vdW-DF2, RPBE are single points at those structures, and not their own minima or saddles. HSE06's rVV10 has our DFT code's own fitted damping. RPBE has no dispersion. Each value under energies includes the change that r²SCAN+rVV10 gave on a shifted 4×4 k-mesh. The periodic cell is neutral, with one guest, and the sheet free-standing, with no substrate, metal film or field. Energies are static, with no zero-point or thermal terms, and with collinear spin and no spin–orbit coupling.", "search": "The learned potential PET-MAD-S 1.6 proposed the structures: it dropped the atom on up to ten spots of each face (or of one, where they're alike) and put it at 16 random places in the sheet, all within 3.0 Å of the defect's middle. The minima and tops given here were then relaxed in r²SCAN+rVV10, with every atom free and the cell fixed, the tops by a climbing elastic band. The atom was also dropped into the widest channel in r²SCAN+rVV10 itself. The path is the lowest over all those hops, which may be joined through copies by symmetry. Hops that looked far lower than the highest weren't climbed. No path was tried on which the atom stays behind in place of one of the sheet's, so a lower route may exist. The landings and the path were chosen on the coarser k-mesh. In choosing the deepest minimum, one more within 0.15 eV of the lowest was also compared on the finer one.", "lab_check": "The barriers are unchecked, as we found no measured one for a metal's passage through a known opening. Against related measurements, mostly on supported sheets or bulk crystals, r²SCAN+rVV10 missed two of our marks. Taking a top under the free atom's energy plus 0.3 eV as passable, it gave 4 of 5 reported outcomes (3 of them inferred with DFT's help), but not the only one that was blocked, Au at bilayer silica. For K on graphene it gave a binding 46% (0.46 eV) stronger, and a height just over 7% lower, than those on graphite, against marks of 25% and 7%. It met our marks on 6 bond lengths in graphene's holes (1.2% off on average; 4 are EXAFS fits of N-doped carbon powders) and on adatoms' sites and magnetism (5 of 6 right, but not Co's site).", "known_errors": "The search can miss a lower path or minimum. A second one, with other random starts and twice the effort, moved 5 of 58 random cases' barriers by over 0.1 eV: one down by 0.4 eV (53%), and four up by 8 to 14%. Another learned potential led DFT to a barrier over 0.1 eV lower in 2 of 27 (by 4 to 5%), and to such a deeper minimum in 1 of 28 (by 7% of its binding). Cells about twice as large moved 10 barriers by 0.05 eV on average (1.5% of their mean, but 45% of the smallest), and their binding energies by up to 7%, though the cases that depend most on the k-mesh weren't among them. In 4 cases VASP, on the same structures, differed by up to 0.02 eV in the barrier (at most 8%) and up to 0.13 eV in the binding energy (29% of that one).", "definitions": "A minimum counts if the guest has pulled none of the sheet's atoms from its place and lies within 3.8 Å of the defect's axis, or else only where no other was found. A landing is the lowest such one that an atom dropped from that side relaxed into, which can lie within the sheet, or at which the proposed paths stopped at over 0.5 Å from the middle on that side, if the way from there has the same top. A barrier is the path's top over that landing, so it leaves out the energy to get away again afterwards. The binding energy is the free atom's and the empty sheet's, less that of the deepest minimum that counts, which needn't lie on the path. A height is over the sheet's middle plane, as that lies about the atom. The solid metal is bcc V.", "empty_sheet": {"cell": "C68", "unstrained_lattice_constant_A": 2.455, "faces_are_alike": true, "widest_straight_channel_radius_to_the_nuclei_A": 2.25, "buckling_A": 0.0, "cell_moment_muB": {"r²SCAN+rVV10": 1.0, "HSE06+rVV10": 1.0, "rev-vdW-DF2": 0.0, "RPBE": 0.0}, "about_the_moments": "On the finer k-mesh r²SCAN+rVV10 gives the cell 1.23 μB, so these moments, and the splitting of any levels, come partly from the coarser one.", "work_function_of_the_upper_face_eV": 4.83, "about": "This is the lowest form that was found from starts near the plain cut. One whose atoms have hopped to other sites could be lower.", "largest_move_as_the_opening_relaxed_A": 0.43}, "free_atom_moment_muB": {"r²SCAN+rVV10": 5.0, "HSE06+rVV10": 5.0, "rev-vdW-DF2": 5.0, "RPBE": 5.0}, "outcome": "From above the atom relaxes as far as it does from below, so no barrier was found on the way in. What holds it back is the depth of its minimum. In r²SCAN+rVV10 the opening holds the atom 3.6 eV more tightly than the perfect sheet does, so getting away costs more than passing.", "energies": {"barrier_from_above_eV": {"r²SCAN+rVV10": 0.0}, "binding_energy_eV": {"r²SCAN+rVV10": 4.65, "HSE06+rVV10": 4.18, "rev-vdW-DF2": 4.51, "RPBE": 3.54}, "deepest_minimum_over_the_solid_metal_eV": {"r²SCAN+rVV10": 0.26}, "deepest_minimum_over_an_adatom_on_the_perfect_sheet_eV": {"r²SCAN+rVV10": -3.57, "HSE06+rVV10": -3.42, "rev-vdW-DF2": -3.25, "RPBE": -2.88}}, "agreement": {"binding_energy": "The 4 functionals span 1.11 eV (24% of r²SCAN+rVV10's value), and agree on the sign."}, "landing_from_above": {"height_A": -0.15, "nearest_neighbours_A": {"C": [1.97, 2.03, 2.26, 2.31, 2.4]}, "guest_hirshfeld_moment_muB": 2.05, "guest_bader_charge_e": 1.37, "sheet_bonds_opened": ["C–C from 1.74 to 2.40 Å", "C–C from 1.74 to 2.41 Å"], "largest_move_of_a_sheet_atom_A": 0.47, "cell_moment_muB": {"r²SCAN+rVV10": 1.0, "HSE06+rVV10": 1.0, "rev-vdW-DF2": 1.13, "RPBE": 1.05}, "work_function_of_the_upper_face_eV": 4.52}, "structures": {"about": "Cartesian positions in Å, from r²SCAN+rVV10, of the guest and of 24 of the sheet's atoms about its way.", "cell": [[14.728, 0.0, 0.0], [-7.364, 12.755, 0.0], [0.0, 0.0, 14.0]], "empty": ["C -0.87 2.08 0.00", "C -2.41 4.20 0.00", "C -1.16 3.49 0.00", "C 1.37 -1.79 0.00", "C 2.44 -2.75 0.00", "C 2.23 -0.29 0.00", "C 3.61 -0.74 0.00", "C 0.87 2.08 0.00", "C 2.08 1.20 0.00", "C 0.00 4.28 0.00", "C 1.16 3.49 0.00", "C 3.71 -2.14 0.00", "C 3.50 2.02 0.00", "C -4.84 -0.02 0.00", "C -3.61 -0.74 0.00", "C -4.80 1.39 0.00", "C -3.71 -2.14 0.00", "C -2.44 -2.76 0.00", "C -2.24 -0.28 0.00", "C -3.50 2.02 0.00", "C -2.09 1.21 0.00", "C 0.00 -4.04 0.00", "C -1.37 -1.79 0.00", "C 0.00 -2.41 0.00"], "landing_from_above": ["V -0.56 0.27 -0.12", "C -1.27 2.14 0.23", "C -2.47 4.25 0.07", "C -1.24 3.53 0.14", "C 1.41 -1.94 -0.01", "C 2.51 -2.80 -0.01", "C 2.38 -0.25 -0.02", "C 3.68 -0.77 -0.01", "C 1.10 2.00 -0.09", "C 2.30 1.23 -0.04", "C -0.01 4.22 0.05", "C 1.18 3.43 -0.02", "C 3.77 -2.17 0.00", "C 3.59 2.02 -0.03", "C -4.92 0.01 0.00", "C -3.68 -0.69 0.04", "C -4.94 1.43 -0.02", "C -3.65 -2.10 0.01", "C -2.37 -2.74 0.00", "C -2.50 0.04 0.08", "C -3.73 2.16 -0.02", "C -2.48 1.44 0.08", "C 0.05 -4.13 -0.02", "C -1.16 -1.96 -0.02", "C 0.09 -2.62 -0.02"]}, "run_times": ["relaxation with r²SCAN+rVV10 in our DFT code (2 atoms): 4 s on 8 vCPUs (AMD EPYC).", "starting structures, relaxed by the learned potential PET-MAD-S 1.6 (68 atoms): 57 s on 4 vCPUs (AMD EPYC).", "r²SCAN+rVV10 relaxations in our DFT code, with searches for lower electronic states, 24 runs (68 to 69 atoms): 73 to 1,229 s each on 16 vCPUs (AMD EPYC).", "a search for resting places and paths, by the learned potential PET-MAD-S 1.6 (69 atoms): 133 s on 8 vCPUs (AMD EPYC).", "single points in our DFT code, with searches for lower electronic states, by r²SCAN+rVV10, rev-vdW-DF2, RPBE, 4 runs (1 to 69 atoms): 229 to 716 s each on 16 vCPUs (AMD EPYC, AMD EPYC 9755, Intel Xeon).", "HSE06+rVV10 single point in our DFT code, started from r²SCAN+rVV10's, with searches for lower electronic states, 3 runs (1 to 69 atoms): 19 to 44 s each on one H200.", "r²SCAN+rVV10 relaxation of the solid metal in our DFT code (1 atoms): 21 s on 8 vCPUs (AMD EPYC)."]}